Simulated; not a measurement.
{"formula": "ScAg2In", "space_group": "P6_3/mmc", "property": "optical response and colour of a metal", "method": {"name": "r²SCAN", "program": "dft", "known_error": "In our tests on 21 metals, its reflectance near 633 nm missed the measured one by 4 percentage points in the median, but by 19 to 28 in copper, TiN and AuAl₂, and in an earlier test by 38 in VN."}, "notes": ["The spectrum is that of independent particles, without local fields or spin–orbit coupling. The free electrons' damping isn't calculated, but taken as 0.1 eV. The transitions between bands are smeared by 0.1 eV, and their lifetimes, which would smooth peaks and dips, are left out.", "A reflectance is a flat surface's at normal incidence, and the colour is that of its mirror reflection in daylight. They and ε are means over polarisations. The film is free-standing and has that mean ε, and the sunlight is AM1.5G. The sphere is far smaller than the wavelength, and a value for a range is a mean over photon energy.", "r²SCAN puts the filled d bands of Ag too high, so any transitions from them begin too low, in a true metal by some tenths of an eV.", "The lowest plasmon is taken as the first energy at which ε₁ rises through zero with an ε₂ under 2, or under 5 if that zero is sharp. The strongest peak of energy loss can lie far higher. Over 8 eV ε₁ often grazes zero, so the plasmon can be many eV wide, and another zero could have counted. Its energy hasn't been tested against measurement."], "structure": {"cell": {"a": 4.655, "c": 8.619}, "sites": [["Sc", "2c", "1/3", "2/3", 0.25], ["Ag", "4f", "1/3", "2/3", 0.5905], ["In", "2a", 0, 0, 0]], "relaxed_in": "r²SCAN", "starting_structure": "a calculated one from the Open Quantum Materials Database"}, "values": {"unscreened_plasma_energy_of_free_electrons_eV": 4.08, "least_unscreened_plasma_energy_over_polarisations_eV": 3.29, "polarisation_of_plasmon_and_onset": "across c", "lowest_plasmon_eV": 10.75, "interband_onset_eV": null, "reflectance_percent": {"450 nm": 48, "550 nm": 51, "633 nm": 50, "650 nm": 50}, "permittivity_at_633_nm": {"ε1": 2.3, "ε2": 18}, "interband_ε2": {"0.5 eV": 72, "0.75 eV": 33, "1 eV": 23, "1.25 eV": 14, "1.5 eV": 15, "2 eV": 18, "3 eV": 14, "5 eV": 6.4}, "colour_CIELAB": {"L*": 77, "a*": -1, "b*": 2, "C*": 3}, "sunlight_absorbed_by_an_opaque_piece_percent": 44, "daylight_through_a_10_nm_film_percent": 26, "width_of_hyperbolic_range_eV": 0.0, "absorption_of_a_small_sphere_in_water_um2_per_um3": {"400 to 700 nm": 16, "700 to 1350 nm": 7.4}, "mean_interband_ε2_from_800_to_2500_nm": 27}, "ground_state": {"method": "r²SCAN", "program": "dft", "energy_above_hull_meV_per_atom": 77, "magnetic_order": "none"}, "notes_on_the_results": {"notes": ["The free electrons' plasma energy is 4.08 eV (4.4 across c and 3.3 along c). The plasmon is given for light polarised across c, where the crystal conducts best. That polarisation's ε₁ first rises through zero at 1.41 eV, but with an ε₂ of 12 that is too damped to count as a plasmon. The lowest zero that is sharp, or has little loss, is the plasmon at 10.75 eV.", "Up to 8 eV, the mean ε₂ of the transitions between bands has local peaks of 18 at 2.0 eV and 3.2 at 7.3 eV. For light polarised across c, the ε₂ of the transitions between bands is already over 1 at 0.3 eV, the lowest energy that is looked at, so no onset is given. A clear window, in which it stays under 1 just above the plasmon, is looked for only where the plasmon lies under 5 eV.", "Between 0.5 and 5 eV, a small sphere of it in water absorbs with its most prominent peak at 3.67 eV, where its cross-section for each volume is 47 μm² per μm³ and ε is −2.2 + 5.1i. By 5 eV that cross-section has risen further, to 81. The sphere's plasmon needs ε₁ near −3.5 and a small ε₂.", "From 3.96 eV to 4.78 eV, ε₁ is negative for one polarisation and positive for another, and that is the widest of several such stretches. But to count as hyperbolic it has to be larger in size than ε₂ in both, and no such range is 0.05 eV wide. Within that stretch it comes nearest at 4.36 eV, where ε is −4.2 + 8.9i across c and 0.93 + 6.5i along c.", "The remaining notes are on the crystal's structure and ground state.", "The crystal lies 77 meV per atom above another structure of this formula, a measured one (COD 1509650) in space group Fm-3m."]}, "run_times": {"this_property": ["r²SCAN single point with independent-particle optics (8 atoms, 500 k-points, 121 bands, k·p interpolation between the k-points): 85 s on 4 vCPUs (Intel Xeon)."]}}